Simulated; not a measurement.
{"formula": "K5(PO4)F2", "space_group": "Amm2", "property": "refractive index and optical absorption", "method": {"name": "r²SCAN by independent particles, moved to HSE06's gap, without excitons, local fields, phonons or spin–orbit coupling", "program": "dft", "known_error": "In our tests on 54 crystals with direct gaps over 1.2 eV, it missed the refractive index measured below the gap by 3% on average, while Abbe numbers were about a quarter too high, and absorption near the edge was often only half the measured."}, "notes": ["The remaining notes are on the crystal's structure and ground state.", "The gap in r²SCAN is typically 20 to 30% too narrow, by our tests."], "structure": {"cell": {"a": 7.555, "b": 9.279, "c": 6.102}, "sites": [["K", "2a", 0, 0, 0], ["K", "8f", 0.2672, 0.1852, 0.4784], ["P", "2b", 0.5, 0, 0.9717], ["O", "4c", 0.3325, 0, 0.1197], ["O", "4e", 0.5, 0.1348, 0.8209], ["F", "4d", 0, 0.2243, 0.7362]], "relaxed_in": "r²SCAN", "starting_structure": "a calculated one from the Alexandria database"}, "values": {"refractive_index_at_long_wavelengths": 1.48, "electronic_permittivity": 2.19, "refractive_index_at_589_nm": 1.49, "birefringence_at_long_wavelengths": 0.004, "birefringence_at_589_nm": 0.005, "abbe_number": 75, "onset_of_direct_absorption_at_1_per_μm_eV": 6.71, "onset_above_band_gap_eV": 1.34, "onset_of_direct_absorption_at_10_per_μm_eV": 8.13, "direct_absorption_at_589_nm_per_μm": 0, "efficiency_of_an_ideal_solar_cell_0.5_μm_thick_by_direct_absorption_percent": 0.0}, "ground_state": {"method": "r²SCAN", "program": "dft", "energy_above_hull_meV_per_atom": 50, "magnetic_order": "none"}, "notes_on_the_results": {"notes": ["Every transition is moved up by 1.07 eV, which makes the least direct gap 5.38 eV, as in HSE06. That is also its band gap, to within 0.02 eV.", "The transition across r²SCAN's least direct gap, at Γ, is forbidden or nearly so: its Kane energy 2|p|²/m is under 0.01 eV. The first transition at that point whose mean Kane energy is 1 eV or more lies 1.54 eV higher.", "Direct absorption that is under 1 per μm, but can still matter in a thick piece, begins at the least direct gap of 5.38 eV.", "The polarisations' onsets lie close together: their spread, from where one reaches 1 per μm to where all do, is 0.07 eV.", "Up to 12 eV, the mean ε₂, smoothed by 0.1 eV, has peaks of 1.6 at 10.4 eV and 1.9 at 11.7 eV.", "The onsets share the error of HSE06's gap. In our tests on crystals other than halides to which it gave 4 to 6 eV, HSE06 missed 14 measured band gaps by 0.4 eV on average, nearly always too narrow, and 28 edges of absorption by as much, either way."]}, "run_times": {"this_property": ["HSE06 single point with band energies (12 atoms, 36 k-points, bands at 3 k-points): 18 s on 16 vCPUs (Intel Xeon).", "r²SCAN single point with independent-particle optics (12 atoms, 96 k-points, 48-point k-mesh for the optics, 87 bands, k·p interpolation between the k-points): 45 s on 4 vCPUs (Intel Xeon).", "r²SCAN single point with independent-particle optics (12 atoms, 96 k-points, 1 k-point for the optics, 24 empty bands): 24 s on 4 vCPUs (Intel Xeon).", "Together these used 9.4 vCPU-minutes."]}}